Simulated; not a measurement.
{"fragment": "MoBr4", "formula": "MoBr4", "covered_by": "Cl*, 10 in the cell, or 8.1 a nm²", "face": "tetragonal MoSi₂(112)", "about": "Part of a network of reactions for the thermal atomic layer deposition of MoSi2 on itself. The slab was cut from the crystal at rev-vdW-DF2's lattice (a = 3.215, c = 7.867 Å), and is 8.3 Å thick, with its lowest 57% of atoms held and Si outermost. In rev-vdW-DF2 it had the lowest surface energy of 19 endings of 9 low-index faces that aren't polar, each in its smallest cell, at chemical potentials midway between those of the film's equilibria with its two neighbouring solids. In rev-vdW-DF2's tests of this slab with Cl, CO and an adatom, a finer k-mesh than the energies' moved an energy of adsorption by up to 0.02 eV (1.8%), a wider cell (where the site was the same) by 0.03 eV (2.3%), and more held layers by 0.09 eV (7.4%), where the percentages are of those energies' mean size. Its outer atoms shift off their symmetric places, in patterns that lie within 0.02 eV a cell of one another. The film is taken to be this form of the crystal, though it may grow in another, or be amorphous.", "method": "Plane-wave PAW DFT in our DFT code. rev-vdW-DF2 made the structures and vibrations, from starts that learned potentials proposed, and r²SCAN+rVV10, optB88-vdW and RPBE are single points on those structures. optB88-vdW is close kin to rev-vdW-DF2, so their agreement shows little. RPBE has no dispersion, so it binds large fragments too weakly, to the slab and to each other. A star marks what is adsorbed. Energies are electronic, with no zero-point energy unless they say so. PET-MAD ran with D3 dispersion. The slab is Mo24Si60, with its lowest 48 atoms held, in a cell of 1.24 nm² by 30 Å, with a dipole correction. Its k-mesh is 2×2 shifted for structures and 3×3 for energies, which are extrapolated from a Gaussian smearing of 0.2 eV. Each energy had a search for lower electronic states. rev-vdW-DF2's also tested for a magnet, and the other methods have spin only where it found one. In a bond or a structure the slab's atoms are marked (s) and the layer's (l), and z is from the slab's highest atom under the layer alone. Atoms count as bonded within 1.22 times the sum of their covalent radii plus 0.1 Å, and hollows of different stacking aren't told apart. Wavenumbers are with the slab held still, so by the reduced mass the stretch of a bond to one of its atoms is too low, by up to about half where that atom is much the lighter. The layer is held still too, so the stretch of a heavy atom's bond to one of its light atoms can be several times too low. The layer's copies are spectators, and whatever the equation names is added to them. Every structure has that same count, which stay whole on the slab but are arranged anew, and its energy is taken against the layer alone, as its own search arranged it, which needn't be the lowest way. What is added can squeeze the spectators into the rest of a small cell, which can cost more than on a wide face at this coverage. Only a metal atom that is added, bare or in a complex, may bond to spectators, and not if one of its ligands is their like. Any other bond to one counts as another species, and so as another step. Whether such a layer would form, or last at a process's temperature, isn't tested here.", "the_layer_alone_in_rev-vdW-DF2": {"copies_by_their_bonds": {"Cl to 1 Si": 7, "Cl to 1 Mo and 1 Si": 3}, "it_rebuilds_the_face": "It moves atoms of the slab by up to about 1.3 Å."}, "known_errors": ["Against 9 binding energies of H, O and small molecules on Ru, Rh and Ir, derived from measurements, the mean absolute error was 0.33 eV (29% of the mean size) in rev-vdW-DF2, 0.49 (43%) in r²SCAN+rVV10, 0.33 (29%) in optB88-vdW and 0.29 (25%) in RPBE. In rev-vdW-DF2, all of them were too strong. RPBE's error is mostly that of NH₃ and two alkanes, which it binds too weakly or not at all. In rev-vdW-DF2, 7 differences between them of over 0.2 eV (0.61 on average) were 25% off, and 100% had the right sign. So rev-vdW-DF2 missed our pass mark (0.2 eV and 25%, with differences under 50% off and 85% right in sign). Trends between faces are barely tested. No measured case had a halogen, a precursor or a large ligand, or was on Mo or a compound.", "In all 26 whole reactions that were checked against tabulated enthalpies (of metal halides, carbonyls and RuO₄), all four methods put the way from the gaseous precursor to the film too far uphill, by a mean 1.6 to 1.9 eV a molecule (47% to 57% of the mean size). Their spread doesn't show this error, and how it's shared among the steps is unknown.", "That check is of clean faces. Among spectators only two values were checked, water's binding among O on Ru and CO's barrier to burning among O on Rh (with 0.44 of a layer, against the measured 0.5), and the mean absolute error was 0.18 eV (20% of the mean size) in rev-vdW-DF2, 0.33 (37%) in r²SCAN+rVV10, 0.18 (21%) in optB88-vdW and 0.27 (30%) in RPBE. These are too few for a pass.", "A lower arrangement may exist. A fragment that is no step's reactant has seldom had such a start.", "Of 161 random states and tops on covered faces, a search twice as long from another seed found one lower by over 0.1 eV for 29 (18%), by 1.12 eV at most, and only a higher one for 25. It found one for 1 of the 2 that had none.", "In 14 random cases with no spin in the narrower cells, VASP's r²SCAN+rVV10 gave the saddles' heights over their two ends within 0.008 eV of this program's on average (1.0% of their mean size), and 0.04 eV at worst."], "search": "The learned potential PET-MAD relaxed 112 starts, and then 96 changes to the lowest. The starts brought the free molecule down onto the layer or into a hole in it, or took its poses from the clean face, so a lower form may lie behind a barrier. Some were set aside, as a spectator rose out of contact with the slab (15 starts); one of the slab's atoms left its site (8 starts); it broke up (4 starts). Another learned potential relaxed the lowest again. DFT relaxed 5 of the proposed structures.", "reaction": "MoBr4(g) → MoBr4*", "its_energy_eV": {"covered": {"rev-vdW-DF2": -0.45, "r²SCAN+rVV10": -0.45, "optB88-vdW": -0.63, "RPBE": 0.76, "range": "1.39 eV, 243% of their mean size (0.18 eV without RPBE)", "signs": "differ, but only by RPBE's"}, "clean": {"rev-vdW-DF2": -2.99, "r²SCAN+rVV10": -3.01, "optB88-vdW": -2.96, "RPBE": -1.37}}, "rise_from_the_clean_face_eV": {"rev-vdW-DF2": 2.53, "r²SCAN+rVV10": 2.56, "optB88-vdW": 2.33, "RPBE": 2.12, "range": "0.44 eV, 18% of their mean size (0.23 eV without RPBE)", "signs": "agree"}, "entrance": {"about": "A rough estimate of what it costs to get through the layer. PET-MAD pressed the molecule through the layer onto the slab and lifted it off in several ways, and DFT relaxed only the highest point of the lowest one or two, with the height of its centre held and springs that keep its bonds from stretching far, which can raise it. A point whose layer then moved by over 0.8 Å is passed over, so the easiest way in may be lower. It lay 2.5 Å from the slab. That is no saddle, it includes any rearranging of the layer, and the factor has no entropy.", "above_the_free_molecule_eV": {"rev-vdW-DF2": 0.37, "r²SCAN+rVV10": 0.7, "optB88-vdW": 0.4, "RPBE": 2.71, "range": "2.34 eV, 224% of their mean size (0.33 eV without RPBE)", "signs": "agree"}, "°C": [200, 300, 400], "log10_Boltzmann_factor": {"rev-vdW-DF2": [-4.0, -3.3, -2.8], "r²SCAN+rVV10": [-7.5, -6.2, -5.3], "optB88-vdW": [-4.2, -3.5, -3.0], "RPBE": [-28.8, -23.8, -20.3], "range": [24.8, 20.5, 17.5], "range_without_RPBE": [3.5, 2.9, 2.5]}}, "in_rev-vdW-DF2": {"bonded": "it lies clear of the slab; Mo to a spectator's Cl", "bonded_on_the_clean_face": "Mo to 1 Mo and 2 Si; Br to 1 Si (×4)", "bonds_to_the_slab_Å": "none, and the nearest contact is 3.96 Å", "own_bonds_Å": {"Mo1–Br2": 2.4, "Mo1–Br3": 2.39, "Mo1–Br4": 2.4, "Mo1–Br5": 2.39}, "bader_charge_e": 0.16, "bader_charges_e": {"Mo1": 1.5, "Br2": -0.34, "Br3": -0.32, "Br4": -0.34, "Br5": -0.33}, "work_function_eV": {"the_layer_alone": 5.7, "with_it": 5.7}, "moment_of_the_cell_μB": 1.76, "wavenumbers_cm-1": "14 16 27 35 44 49 72 75 87 89 91 220 274 311 313", "to_the_nearest_spectators_Å": ["Mo1–Cl(l) 2.75", "Br2–Cl(l) 3.47", "Br2–Cl(l) 3.51"], "structure_Å": "Mo1 0.00 0.00 3.72; Br2 -1.85 1.04 2.62; Br3 0.51 -2.27 3.18; Br4 -1.11 -0.43 5.80; Br5 1.74 1.39 4.59; Cl(l) 1.38 0.58 1.41; Cl(l) -2.70 4.17 1.38; Cl(l) -1.75 -1.56 0.28"}, "notes": ["MoBr4* is bound differently on the clean face (Mo to 1 Mo and 2 Si; Br to 1 Si (×4)), so the two faces' values are of unlike states."], "doubts": ["Some of these results are doubtful; see the notes after them."], "notes_on_the_results": {"doubts": ["MoBr4*, with the layer, moves an atom of the slab by about 1.37 Å, so it doesn't simply lie on the face as that was cut.", "On PET-MAD 24 of 112 starts of MoBr4* on the clean face broke up, so it may split as it lands. Its state is only the lowest that stayed whole."]}, "run_times": ["a search for a fragment's layers with the learned potential PET-MAD (102 atoms): 1,778 s on 16 vCPUs (AMD EPYC).", "anneals by molecular dynamics, and relaxations with a learned potential, and not DFT (94 atoms): 93 s on one shared H100.", "relaxations with a learned potential, and not DFT, 2 runs (94 to 99 atoms): 1 to 2 s each on one shared H100.", "rev-vdW-DF2 relaxation of a slab in our DFT code, 9 runs (94 to 99 atoms): 45 to 605 s each on 16 vCPUs (AMD EPYC, Intel Xeon).", "rev-vdW-DF2 single point on a slab in our DFT code, with a search for lower electronic states, 7 runs (94 to 99 atoms): 84 to 918 s each on 16 vCPUs (AMD EPYC, Intel Xeon).", "a search for a fragment's poses with the learned potential PET-MAD (89 atoms): 1,270 s on 16 vCPUs (AMD EPYC).", "a search for a fragment's poses among spectators with the learned potential PET-MAD (99 atoms): 1,582 s on 16 vCPUs (AMD EPYC).", "r²SCAN+rVV10 single point on a slab in our DFT code, with a search for lower electronic states, 4 runs (94 to 99 atoms): 311 to 659 s each on 16 vCPUs (AMD EPYC, Intel Xeon).", "optB88-vdW single point on a slab in our DFT code, with a search for lower electronic states, 4 runs (94 to 99 atoms): 55 to 445 s each on 16 vCPUs (AMD EPYC, Intel Xeon).", "RPBE single point on a slab in our DFT code, with a search for lower electronic states, 4 runs (94 to 99 atoms): 34 to 405 s each on 16 vCPUs (AMD EPYC, Intel Xeon).", "rev-vdW-DF2 force constants of an adsorbate by finite differences in our DFT code (99 atoms): 2,069 s on 16 vCPUs (Intel Xeon).", "rev-vdW-DF2 relaxation with a molecule's height held in our DFT code, with the learned potential PET-MAD choosing the steps, 2 runs (99 atoms): 151 to 287 s each on 16 vCPUs (AMD EPYC, Intel Xeon)."]}